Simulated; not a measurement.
{"formula": "HfTiIn2", "space_group": "P4/mmm", "property": "magnetic moments under pressure", "method": {"name": "r²SCAN, from cells of slightly less and more volume with the shape and atoms relaxed, at 0 K", "program": "dft", "known_error": "In our tests of r²SCAN on three strongly magnetic metals, the net moment's fall with pressure was within 12% of the measured one in two of them, but three times too small in YFe₂, and in 29 crystals whose d ln m/d ln V was 1 or more, another meta-GGA found no magnetic order in half, and typically differed by a factor of two in the rest."}, "notes": ["The values leave out spin–orbit coupling.", "The remaining notes are on the crystal's structure and ground state.", "r²SCAN can give a metal moments that are too large, or that the real one lacks, and can choose the wrong order."], "caution": "The crystal's structure or ground state is in some doubt; see the notes after the results.", "structure": {"cell": {"a": 3.052, "c": 8.741}, "sites": [["Hf", "1a", 0, 0, 0], ["Ti", "1b", 0, 0, 0.5], ["In", "2h", 0.5, 0.5, 0.2583]], "relaxed_in": "r²SCAN", "starting_structure": "a calculated one from the Alexandria database"}, "values": {"log_moment_slope_with_log_volume": 2.89, "hydrostatic_bulk_modulus_GPa": 98.1}, "ground_state": {"method": "r²SCAN", "program": "dft", "energy_above_hull_meV_per_atom": 7, "magnetic_order": "antiferromagnetic"}, "notes_on_the_results": {"notes": ["With 2% less and more volume (steps of 0.02 in ln V), and the shape and atoms relaxed, in the same magnetic order, the pressure changes by +2.05 and −1.88 GPa, which is a bulk modulus of 98.1 GPa. Each 1% of volume changes a by 0.32% and c by 0.36%.", "The integral of the spin density's size, which is 0.33 μB per atom, changes by −6.13% when squeezed and by +5.42% when stretched, so d ln m/d ln V is 2.89.", "The remaining notes are on the crystal's structure and ground state.", "In its magnetic order, a distortion strains the crystal by up to 0.3%, which is averaged out in the structure that is given."]}, "run_times": {"this_property": ["r²SCAN relaxation in a fixed cell, 8 runs (8 atoms, 528 k-points, spin-polarised): from 15 s (1 step) to 26 s (3 steps) on 16 vCPUs (AMD EPYC), summing to 2.9 min."]}}